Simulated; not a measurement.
{"formula": "BaFeO3", "space_group": "Pm-3m", "property": "relaxed structure and formation energy", "method": {"name": "r²SCAN+U (U = 2.5 eV on Fe)", "program": "dft", "known_error": "On oxides and halides with a U in our tests, it missed measured formation enthalpies by 0.03 eV per atom and volumes by 1% on average. Its competing phases and elements may have used any of our builds. Put on one zero, their energies agreed within 0.13 meV per atom in nine of ten, but about one magnetic run in fifty ended in another state."}, "notes": ["A learned potential took the relaxation's first steps, and DFT finished it. No distortion of lower symmetry was looked for, except any that an order of spins or orbitals brings, so the crystal may be unstable against one.", "The hull is built from a list of measured and predicted phases of these elements, in the same method. Most of those were relaxed by a learned potential and then loosely by DFT, which in a few left the potential's cell as it was.", "The energies of the metals with a U, and of O₂, F₂ and Cl₂, each have a shift that is fitted to measured formation enthalpies.", "The states at the Fermi level are averaged over about 0.1 eV.", "The formation energy is relative to bcc Ba, Fe's fitted energy and O₂'s fitted energy.", "r²SCAN+U can choose the wrong magnetic order, or give one to a crystal that really has none."], "caution": "Some of these results are doubtful; see the notes after them.", "structure": {"cell": {"a": 3.962}, "sites": [["Ba", "1a", 0, 0, 0], ["Fe", "1b", 0.5, 0.5, 0.5], ["O", "3c", 0, 0.5, 0.5]], "relaxed_in": "r²SCAN+U (U = 2.5 eV on Fe)", "before_relaxation": {"source": "a calculated one from the Materials Project", "space_group": "Pm-3m", "cell": {"a": 3.952}, "sites": [["Ba", "1a", 0, 0, 0], ["Fe", "1b", 0.5, 0.5, 0.5], ["O", "3c", 0, 0.5, 0.5]]}}, "values": {"formation_energy_eV_per_atom": -2.16, "energy_above_hull_meV_per_atom": 48, "band_gap_eV": 0.0, "states_at_fermi_level_per_eV_per_atom": 0.17, "unenhanced_sommerfeld_coefficient_mJ_per_K2_per_mol_of_atoms": 0.41, "density_g_per_cm3": 6.44, "volume_Å3_per_atom": 12.43, "magnetic_order": "ferromagnetic", "kind_of_order_is_decided_in_this_method": true, "net_moment_μB_per_formula_unit": 4.0, "dimensions_of_bonding": 3, "is_polar": false, "nearest_neighbours_Å": {"Fe–O": 1.98, "Ba–O": 2.8}, "neighbours": {"Ba": "12 O at 2.80 Å [BaO₁₂ cuboctahedron]", "Fe": "6 O at 1.98 Å [FeO₆ octahedron]", "O": "2 Fe at 1.98 Å (180° apart) and 4 Ba at 2.80 Å"}, "shortest_distances_of_other_pairs_Å": {"Ba–Fe": 3.43, "Ba–Ba": 3.96, "Fe–Fe": 3.96}, "lowest_mixture_of_other_formulas": [{"formula": "BaFe2O4", "space_group": "Cmc2_1", "share_of_atoms": 0.7, "formation_energy_eV_per_atom": -2.172, "structure_is_from": "the Materials Project"}, {"formula": "BaO2", "space_group": "I4/mmm", "share_of_atoms": 0.3, "formation_energy_eV_per_atom": -2.186, "structure_is_from": "the Materials Project"}], "energy_above_that_mixture_meV_per_atom": 17}, "measured": ["Measured on BaFeO3 (perovskite type): density 6.303 g/cm³ (X-ray cell volume).", "Measured: saturation moment per atom 0.7 μB (cubic perovskite, powder, in a saturating field, magnetisation).", "Measured on BaFeO3 (R3m): volume 13.08 Å³/atom (293 K, diffraction)."], "notes_on_the_results": {"notes": ["Through its 12 O, Ba shares faces with 6 Ba and 8 Fe, and corners with 12 Ba. Through its 6 O, Fe shares faces with 8 Ba, and corners with 6 Fe (Fe–O–Fe 180°).", "The crystal lies 48 meV per atom above another structure of this formula, in space group R3m. That structure has a formation energy of −2.208 eV per atom and 13.2 Å³ per atom, and is listed with 20 atoms in its primitive cell. On its own mesh of k-points, that structure's gap is 0.9 eV in r²SCAN+U (a full calculation may find another magnetic order, and a gap that differs by about 1 eV). The Materials Project or the COD lists a sample in that space group.", "The Fe ions lie on a symmetry axis and, by a rough count from the net moment, may have their d level partly filled, and no run started from a Jahn–Teller distortion that alternates from ion to ion. So r²SCAN+U could have missed a gap that needs such a distortion, or an order of the orbitals or charges.", "Occupations of the d shells' natural orbitals, out of 1 for each spin, with U = 2.5 eV on Fe: Fe, majority 1.00 × 3, 0.89 × 2 and minority 0.27 × 2, 0.17 × 3.", "The electrons with a U may settle in several states, and this is the lowest that a search found in this cell.", "The crystal comes out as a metal with its U, which suits insulators: a U favours moments, and an order of charges or orbitals that would open a gap can be missed."]}, "run_times": {"relaxation_and_ground_state": ["r²SCAN+U single point, 13 runs: from 5 s (5 atoms, 128 k-points, spin-polarised) to 22 s (10 atoms, 250 k-points, spin-polarised, light settings) on 4 vCPUs, summing to 2.4 min.", "r²SCAN+U single point, 3 runs (spin-polarised): from 11 s (20 atoms, 256 k-points, light settings) to 20 s (20 atoms, 392 k-points) on 16 vCPUs (AMD EPYC), summing to 43 s.", "r²SCAN+U search for the lowest filling of the orbitals, 2 runs (5 atoms, 54 k-points, spin-polarised, light settings): 4 to 5 s each on 4 vCPUs.", "r²SCAN+U relaxation (5 atoms, 686 k-points, spin-polarised, 4 steps): 11 s on 4 vCPUs (AMD EPYC).", "r²SCAN+U relaxation, 2 runs (spin-polarised, 4 steps): 16 s (10 atoms, 810 k-points) and 18 s (20 atoms, 196 k-points) on 16 vCPUs (AMD EPYC).", "r²SCAN+U single point with band energies, 2 runs (5 atoms, 1,372 k-points, spin-polarised): 8 s (bands at 4 k-points) and 15 s (bands at 140 k-points) on 4 vCPUs (AMD EPYC).", "Together these used 33 vCPU-minutes."]}}